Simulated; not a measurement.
{"formula": "Mg4Ga2Bi", "space_group": "I-4m2", "property": "relaxed structure and formation energy", "method": {"name": "r²SCAN", "program": "our DFT code", "known_error": "On alloys and other crystals with few anions or none in our tests, it missed measured formation enthalpies by 0.05 eV per atom and volumes by 1.5% on average. Its competing phases and elements may have used any of our builds. Put on one zero, their energies agreed within 0.13 meV per atom in nine of ten, but about one magnetic run in fifty ended in another state."}, "notes": ["A learned potential took the relaxation's first steps, and DFT finished it. No distortion of lower symmetry was looked for, except any that an order of spins or orbitals brings, so the crystal may be unstable against one.", "The values with spin–orbit coupling rest on a further run, with no atom moved. All the others leave it out. In our tests on six compounds, our DFT code and VASP differed by 0.01 eV per atom on average in the coupling's effect on the formation energy.", "The hull is built from a list of measured and predicted phases of these elements, in the same method. Most of those were relaxed by a learned potential and then loosely by DFT, which in a few left the potential's cell as it was.", "Without spin–orbit coupling, which lowers free atoms of Tl, Pb, Bi and Po, the cohesive energy is too high.", "The states at the Fermi level are averaged over about 0.1 eV.", "A label such as Ga1 counts that element's sites, in the structure's order.", "The formation energy is relative to hcp Mg, α-Ga and rhombohedral Bi.", "Our list of phases has no other structure of this formula, so none was compared."], "structure": {"cell": {"a": 6.564, "c": 14.941}, "sites": [["Mg", "16j", 0.2463, 0.2504, 0.8587], ["Ga", "2a", 0, 0, 0], ["Ga", "2c", 0, 0.5, 0.25], ["Ga", "4e", 0, 0, 0.2525], ["Bi", "4f", 0, 0.5, 0.5064]], "relaxed_in": "r²SCAN", "before_relaxation": {"source": "a calculated one from the Alexandria database", "space_group": "I-4m2", "cell": {"a": 6.609, "c": 15.139}, "sites": [["Mg", "16j", 0.2455, 0.2543, 0.8582], ["Ga", "2a", 0, 0, 0], ["Ga", "2c", 0, 0.5, 0.25], ["Ga", "4e", 0, 0, 0.2508], ["Bi", "4f", 0, 0.5, 0.5038]]}}, "values": {"formation_energy_eV_per_atom": -0.112, "energy_above_hull_meV_per_atom": 111, "cohesive_energy_eV_per_atom": 2.23, "band_gap_eV": 0.0, "states_at_fermi_level_per_eV_per_atom": 0.23, "unenhanced_sommerfeld_coefficient_mJ_per_K2_per_mol_of_atoms": 0.53, "density_g_per_cm3": 4.6, "volume_Å3_per_atom": 22.99, "magnetic_order": "none", "formation_energy_with_spin_orbit_eV_per_atom": -0.1, "band_gap_with_spin_orbit_eV": 0.0, "states_at_fermi_level_with_spin_orbit_per_eV_per_atom": 0.23, "dimensions_of_bonding": 3, "is_polar": false, "nearest_neighbours_Å": {"Mg–Ga": 2.82, "Mg–Bi": 3.06}, "neighbours": {"Mg": "4 Ga at 2.82 to 3.13 Å, 2 Bi at 3.06 and 3.22 Å and 5 Mg at 3.23 to 3.33 Å", "Ga1": "8 Mg at 3.13 Å and 4 Bi at 3.28 Å", "Ga2": "8 Mg at 2.85 Å and 4 Ga at 3.28 Å", "Ga3": "8 Mg (4 at 2.82 and 4 at 2.84 Å) and 2 Ga at 3.28 Å", "Bi": "8 Mg (4 at 3.06 and 4 at 3.22 Å) and 2 Ga at 3.28 Å"}, "lowest_mixture_of_other_formulas": [{"formula": "MgGa", "space_group": "Cmcm", "share_of_atoms": 0.429, "formation_energy_eV_per_atom": -0.173, "structure_is_by_analogy": true}, {"formula": "Mg3Bi2", "space_group": "Ia-3", "share_of_atoms": 0.357, "formation_energy_eV_per_atom": -0.324, "structure_is_from": "the Materials Project"}, {"formula": "Mg2Ga", "space_group": "P-62c", "share_of_atoms": 0.214, "formation_energy_eV_per_atom": -0.154, "structure_is_from": "the Materials Project"}], "energy_above_that_mixture_meV_per_atom": 111}, "notes_on_the_results": {"notes": ["No moments survive from a start with parallel spins.", "Its electrons could fill whole bands, but these overlap the next by at least 0.85 eV."]}, "run_times": {"relaxation_and_ground_state": ["The learned potential PET-MAD, first guess at the structure, which DFT may not use (14 atoms): 11 s on 4 vCPUs (Intel Xeon).", "Our DFT code, r²SCAN single point, 3 runs (14 atoms): from 19 s (147 k-points, light settings) to 39 s (147 k-points, spin-polarised, light settings) on 4 vCPUs, summing to 84 s.", "Our DFT code, r²SCAN relaxation, 2 runs (14 atoms): 13 s (288 k-points, 4 steps) and 16 s (147 k-points, 7 steps) on 16 vCPUs (AMD EPYC).", "Our DFT code, r²SCAN single point with band energies (14 atoms, 147 k-points, bands at 70 k-points): 13 s on 16 vCPUs (AMD EPYC).", "Our DFT code, r²SCAN single point with density of states (14 atoms, 75 k-points, 600-point k-mesh for the density of states): 19 s on 16 vCPUs (Intel Xeon).", "Our DFT code, r²SCAN+SOC single point with density of states (14 atoms, 75 k-points, 600-point k-mesh for the density of states): 45 s on 16 vCPUs (Intel Xeon).", "Together these used 35 vCPU-minutes."]}}